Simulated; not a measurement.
{"series": "Co(CH2CHCH2)(CO)2* → Co(CO)2* + CH2CHCH2*, on the clean faces of conductors", "what_changes": "the face", "about": "These values are gathered from the members' own records, and the series may have further members that aren't given here. A pair of members is compared in the methods that have both. The methods disagree on it if two put it in opposite orders, each by more than any stated margin, and it's otherwise too close to tell if one is within that margin. Signs are counted likewise. A percentage is null where the mean size is within the margin. Agreement between methods doesn't show that they're right.", "quantities": [{"quantity": "the reaction's energy, in eV", "methods_and_checks": ["Plane-wave PAW DFT. rev-vdW-DF2 made the structures and vibrations, from starts that learned potentials proposed, and r²SCAN+rVV10, optB88-vdW and RPBE are single points on those structures. optB88-vdW is close kin to rev-vdW-DF2, so their agreement shows little, and RPBE has no dispersion, so it binds large fragments too weakly. A star marks what is adsorbed. Each fragment is alone in its cell on a clean face, where a film that grows is crowded and rough. Energies are electronic, with no zero-point energy unless they say so. Against 9 binding energies of H, O and small molecules on Ru, Rh and Ir, derived from measurements, the mean absolute error was 0.33 eV (29% of the mean size) in rev-vdW-DF2, 0.49 (43%) in r²SCAN+rVV10, 0.33 (29%) in optB88-vdW and 0.29 (25%) in RPBE. In rev-vdW-DF2, all of them were too strong. RPBE's error is mostly that of NH₃ and two alkanes, which it binds too weakly or not at all. In rev-vdW-DF2, 7 differences between them of over 0.2 eV (0.61 on average) were 25% off, and 100% had the right sign. So rev-vdW-DF2 missed our pass mark (0.2 eV and 25%, with differences under 50% off and 85% right in sign). Trends between faces are barely tested. No measured case had a halogen, a precursor or a large ligand, or was on Mo or a compound. In all 26 whole reactions that were checked against tabulated enthalpies (of metal halides, carbonyls and RuO₄), all four methods put the way from the gaseous precursor to the film too far uphill, by a mean 1.6 to 1.9 eV a molecule (47% to 57% of the mean size). Their spread doesn't show this error, and how it's shared among the steps is unknown."], "members": [{"member": "Co(0001)", "note": "Co(CH2CHCH2)(CO)2* changes the cell's moment by -2.1 μB in rev-vdW-DF2, but by +0.0 in r²SCAN+rVV10, so their magnetic states may differ.", "rev-vdW-DF2": -0.18, "r²SCAN+rVV10": -0.41, "optB88-vdW": -0.11, "RPBE": -0.09}, {"member": "CoAl(110)", "note": "Co(CH2CHCH2)(CO)2* has a moment, but r²SCAN+rVV10 would make the whole slab a magnet. So that method ran without spin, and its energy includes rev-vdW-DF2's change with spin, of -0.03 eV. Co(CO)2* has a ligand that touches its Co only by another atom than the usual C, which is 2.47 Å away. Co(CO)2* has a moment, but r²SCAN+rVV10 would make the whole slab a magnet. So that method ran without spin, and its energy includes rev-vdW-DF2's change with spin, of -0.15 eV.", "rev-vdW-DF2": -0.14, "optB88-vdW": -0.13, "RPBE": -0.17}, {"member": "CoSi(100)", "rev-vdW-DF2": -0.33, "r²SCAN+rVV10": -0.34, "optB88-vdW": -0.36, "RPBE": -0.54}, {"member": "CoSi₂(110)", "rev-vdW-DF2": -0.23, "r²SCAN+rVV10": -0.36, "optB88-vdW": -0.21, "RPBE": -0.35}, {"member": "CoSi₂(111)", "rev-vdW-DF2": -1.03, "r²SCAN+rVV10": -1.19, "optB88-vdW": -0.84, "RPBE": -1.09}]}, {"quantity": "the barrier, as the rise from the reactants to the highest of them, the top and the products, in eV", "methods_and_checks": ["Plane-wave PAW DFT. rev-vdW-DF2 made the structures and vibrations, from starts that learned potentials proposed, and r²SCAN+rVV10, optB88-vdW and RPBE are single points on those structures. optB88-vdW is close kin to rev-vdW-DF2, so their agreement shows little, and RPBE has no dispersion, so it binds large fragments too weakly. A star marks what is adsorbed. Each fragment is alone in its cell on a clean face, where a film that grows is crowded and rough. Energies are electronic, with no zero-point energy unless they say so. Against 15 barriers of small molecules on Ru, Rh, Ir and NiAl, derived from measurements (three are those of functionals that match molecular beams, one of them RPBE), the mean absolute error was 0.41 eV (46% of the mean size) in rev-vdW-DF2, 0.50 (55%) in r²SCAN+rVV10, 0.35 (39%) in optB88-vdW and 0.16 (18%) in RPBE. On average rev-vdW-DF2 put the 7 from the gas 0.56 eV (77%) too low, the 5 splittings on the surface 0.29 eV (31%) too low and the 3 recombinations 0.28 eV (22%) too high. In rev-vdW-DF2, 29 differences between them of over 0.2 eV (0.87 on average) were 58% off, and 86% had the right sign. So rev-vdW-DF2 missed our pass mark (0.2 eV and 25%, with differences under 50% off and 85% right in sign). RPBE met it. Trends between faces are barely tested. No measured case had a halogen, a precursor or a large ligand, or was on Mo or a silicide. In all 26 whole reactions that were checked against tabulated enthalpies (of metal halides, carbonyls and RuO₄), all four methods put the way from the gaseous precursor to the film too far uphill, by a mean 1.6 to 1.9 eV a molecule (47% to 57% of the mean size). Their spread doesn't show this error, and how it's shared among the steps is unknown."], "members": [{"member": "Co(0001)", "note": "Co(CH2CHCH2)(CO)2* changes the cell's moment by -2.1 μB in rev-vdW-DF2, but by +0.0 in r²SCAN+rVV10, so their magnetic states may differ. The top changes the cell's moment by -2.3 μB in rev-vdW-DF2, but by -0.2 in r²SCAN+rVV10, so their magnetic states may differ.", "rev-vdW-DF2": 0.38, "r²SCAN+rVV10": 0.37, "optB88-vdW": 0.49, "RPBE": 0.69}, {"member": "CoAl(110)", "note": "In DFT a rough band between a minimum of the reactants and one of the products showed no saddle above both, so the top is the highest minimum on it. Co(CH2CHCH2)(CO)2* has a moment, but r²SCAN+rVV10 would make the whole slab a magnet. So that method ran without spin, and its energy includes rev-vdW-DF2's change with spin, of -0.03 eV. Co(CO)2* has a ligand that touches its Co only by another atom than the usual C, which is 2.47 Å away. Co(CO)2* has a moment, but r²SCAN+rVV10 would make the whole slab a magnet. So that method ran without spin, and its energy includes rev-vdW-DF2's change with spin, of -0.15 eV. The top has a moment, but r²SCAN+rVV10 would make the whole slab a magnet. So that method ran without spin, and its energy includes rev-vdW-DF2's change with spin, of -0.01 eV.", "rev-vdW-DF2": 0.84, "r²SCAN+rVV10": 0.9, "optB88-vdW": 0.84, "RPBE": 0.96}, {"member": "CoSi(100)", "rev-vdW-DF2": 0.74, "r²SCAN+rVV10": 0.74, "optB88-vdW": 0.66, "RPBE": 0.54}, {"member": "CoSi₂(110)", "rev-vdW-DF2": 0.7, "r²SCAN+rVV10": 0.75, "optB88-vdW": 0.62, "RPBE": 0.59}, {"member": "CoSi₂(111)", "note": "On the lowest proposed path DFT couldn't converge this step's saddle, so the barrier is only an estimate, which may be too high or too low. ", "rev-vdW-DF2": 0.19, "r²SCAN+rVV10": 0.31, "optB88-vdW": 0.22}]}]}